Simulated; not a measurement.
{"formula": "Ag2ZnNiF6", "space_group": "P-1", "property": "electric field gradients and quadrupole couplings", "method": {"name": "r²SCAN+U (U = 2.4 eV on Ni)", "program": "our DFT code", "known_error": "In our tests on 74 crystals, none a known magnet or with a U, 83 quadrupole couplings lay typically 10% from the measured ones, but small ones can be far off, and in four salts with nearly degenerate d orbitals Fe's Mössbauer splittings were mostly 1.6 to 3 times too large."}, "notes": ["The gradients are for atoms at rest. Vzz is the tensor's principal value of largest size. A coupling is the size of eQVzz/h, for the isotope's tabulated quadrupole moment Q (Stone, IAEA, INDC(NDS)-0833, 2021). A site's number counts its element's sites in the structure's order.", "The gradient at Ni is less sure than the known error says. In our repeats of gradients over 0.3 × 10²¹ V/m² that passed our other checks, our DFT code's and VASP's sizes differed by over a quarter at 17 of 48 sites of Ni and 12 of 44 of Ir, against 4% of all others.", "The gradients are those of the magnetic state, whose order, uneven filling of the orbitals or slight distortion can give a site a gradient or an asymmetry that the structure's symmetry forbids. Where it makes a site's atoms differ, the largest is given. An NQR line leaves out the hyperfine field of that order, which would split it.", "The remaining notes are on the crystal's structure and ground state.", "The crystal's structure is within 0.1 Å of space group C2/m.", "In our tests on five chlorides and bromides, the gap in r²SCAN with a U was up to 1.5 eV too narrow. We have tested no fluoride, whose gap may be several eV too narrow.", "r²SCAN+U can choose the wrong magnetic order, or give one to a crystal that really has none."], "caution": "Some of these results are doubtful; see the notes after them.", "values": {"sites": {"Ag": {"Vzz_1e21_V_per_m2": -3.75, "asymmetry": 0.29}, "Zn": {"Vzz_1e21_V_per_m2": 0.49, "asymmetry": 0.4, "Vzz_axis": "at 44° to its shortest bond (to F)", "isotope": "67Zn", "quadrupole_coupling_size_MHz": 1.43, "highest_NQR_line_MHz": 0.418}, "Ni": {"Vzz_1e21_V_per_m2": -0.097, "asymmetry": 0.97, "isotope": "61Ni", "quadrupole_coupling_size_MHz": 0.38, "highest_NQR_line_MHz": 0.218}, "F1": {"Vzz_1e21_V_per_m2": 7.1, "asymmetry": 0.57}, "F2": {"Vzz_1e21_V_per_m2": 7.63, "asymmetry": 0.09}, "F3": {"Vzz_1e21_V_per_m2": 7.47, "asymmetry": 0.12}}}, "structure": {"cell": {"a": 5.557, "b": 5.554, "c": 5.568, "alpha": 119.73, "beta": 119.22, "gamma": 90.76}, "sites": [["Ag", "2i", 0.2562, 0.7493, 0.5053], ["Zn", "1a", 0, 0, 0], ["Ni", "1e", 0.5, 0.5, 0], ["F", "2i", 0.163, 0.2585, 0.9193], ["F", "2i", 0.295, 0.2947, 0.5023], ["F", "2i", 0.3016, 0.7993, 0.0005]], "relaxed_in": "r²SCAN+U (U = 2.4 eV on Ni)", "starting_structure": "a calculated one from the Alexandria database"}, "ground_state": {"method": "r²SCAN+U", "program": "our DFT code", "energy_above_hull_meV_per_atom": 2, "magnetic_order": "antiferromagnetic"}, "notes_on_the_results": {"notes": ["Where the asymmetry is near 1, Vzz's sign and axis say little."]}, "run_times": {"this_property": ["Our DFT code, r²SCAN+U single point with electric field gradients (20 atoms, 196 k-points, spin-polarised): 82 s on 16 vCPUs (AMD EPYC)."]}}